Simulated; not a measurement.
{"formula": "Ag2HgSnSe4", "space_group": "Pmn2_1", "property": "Mössbauer parameters", "of": {"nucleus": "119Sn"}, "method": {"name": "r²SCAN+rVV10", "program": "dft", "known_error": "In our tests its isomer shifts missed 27 measured ones by 0.12 mm/s on average, and its splittings were typically a quarter off, and too large for tin(II)."}, "notes": ["The parameters are for atoms at rest. The splitting has the sign of eQVzz, for the excited nucleus's tabulated quadrupole moment Q of −132 mb (Stone, IAEA, INDC(NDS)-0833, 2021).", "The isomer shift is against CaSnO₃ or SnO₂, from the density at the nucleus by a straight line that is fitted to measured shifts. How well it ranks similar crystals hasn't been tested.", "Spin–orbit coupling is left out, which can move the gradients at and beside Hg and Sn. In our tests it moved some heavy elements' by next to nothing, and Bi's in Bi₂Se₃ by over half.", "The remaining notes are on the crystal's structure and ground state.", "r²SCAN+rVV10 puts Cu's and Ag's filled d levels too high, so such a compound's gap is typically 0.6 to 1.1 eV too narrow, and can close."], "structure": {"cell": {"a": 8.389, "b": 7.449, "c": 7.073}, "sites": [["Ag", "4b", 0.2438, 0.1795, 0], ["Hg", "2a", 0, 0.3515, 0.47], ["Sn", "2a", 0, 0.6681, 0.9794], ["Se", "2a", 0, 0.3491, 0.853], ["Se", "2a", 0, 0.6825, 0.3411], ["Se", "4b", 0.2555, 0.1562, 0.3665]], "relaxed_in": "r²SCAN+rVV10", "starting_structure": "a measured one from the Crystallography Open Database"}, "values": {"sites": {"Sn": {"isomer_shift_mm_per_s": 1.69, "quadrupole_splitting_mm_per_s": -0.17, "Vzz_1e21_V_per_m2": 1.86, "asymmetry": 0.71, "Vzz_axis": "at 87° to its shortest bond (to Se)"}}}, "ground_state": {"method": "r²SCAN+rVV10", "program": "dft", "energy_above_hull_meV_per_atom": 14, "magnetic_order": "none"}, "notes_on_the_results": {"notes": ["By Löwdin's projections, Sn's valence shell holds 1.28 s and 2.03 p electrons, of which the p orbital along the axis of Vzz holds 0.67 electrons, and the two across it 0.68 each on average. These counts move charge from anions to cations, so they compare only between sites with like neighbours, and to about 0.03 electron. So small an imbalance says little about the gradient. In a few test crystals an s electron was worth about +3.6 mm/s of shift, and a p electron −0.4."]}, "run_times": {"this_property": ["r²SCAN+rVV10 single point with electric field gradients, 2 runs (16 atoms): 26 s (200 k-points) and 44 s (448 k-points) on 16 vCPUs (AMD EPYC).", "r²SCAN+rVV10 single point (16 atoms, 200 k-points): 37 s on 16 vCPUs (AMD EPYC).", "Together these used 29 vCPU-minutes."]}}